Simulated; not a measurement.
{"material": "amorphous In₅₀Sn₅₀ oxide", "family": "amorphous oxide semiconductors", "design": {"base": "In", "second": "Sn", "second_percent": 50, "third": null, "third_percent": 0, "fourth": null, "fourth_percent": 0}, "nominal_atomic_percent": {"In": 18.18, "O": 63.64, "Sn": 18.18}, "method": "One cell of this glass, which learned potentials quenched from the melt and DFT then relaxed. One cell's values scatter about the glass's. Springs kept the hot anions from pairing. So fast a quench leaves more disorder than a real glass has, and the composition may really crystallise or unmix. VASP then calculated the cells in r²SCAN+rVV10 at one k-point, without spin. A cell counts as relaxed if no force is over 0.15 eV/Å. A learned potential proposes how the ions follow a strain or a field, and directions in which it slides are pinned. That can leave one cell's modulus a fifth too high. The moduli are Voigt's averages, an upper bound. Neighbours are counted within 1.32 times the cation's usual distance to its three nearest anions, and their means are over the cations. The mean bond length averages each kind of bond's median. The formation energy is from the elements' crystals and molecules, whose runs had their own cutoff and k-meshes, with no correction. The electrons' responses are plain r²SCAN's. ε∞ is from our DFT code, by perturbation theory on a 3×3×3 mesh, with the cells as VASP had relaxed them. The ions' part of κ is VASP's, with Born charges from a finite field at one k-point. The spectrum is VASP's, of independent electrons on a 3×3×3 mesh, with the empty bands raised by HSE06's shift. Tauc's line is fitted where α is 30,000 to 200,000 per cm, and no gap is given where it ends well below the cells' lowest transitions. The index is at 633 nm, from our DFT code's ε∞, with that spectrum's dispersion.", "check_against_measurements": {"summary": "Against measurements on dense films and bulk glasses of oxides and oxynitrides, this method's mean error, and its root-mean-square error in a change, were: density 1% low and 5% (45 cases); Young's modulus 18% low and 21% (29 cases); index 1% high and 3% (34 cases); dielectric constant κ 3% low and 37% (76 cases); Tauc gap 13% low and 23% (31 cases, and 1 with no value). Over amorphous materials of all sorts, they were 1% high and 2% for 50 bond lengths, and 1% high and 13% for 53 coordination numbers. No formation energy or thermal conductivity was compared. Those cases had ε∞ from VASP's finite field at one k-point, so the index and κ with our DFT code's ε∞ haven't been compared with measurements.", "properties": {"density": {"bar": "met", "least_change_taken_as_resolved": "12%"}, "Young's modulus": {"bar": "missed, with an error in a change of 21% (23% among films), against a bar of 11% and 64% for predicting no change", "least_change_taken_as_resolved": "26%"}, "refractive index": {"bar": "missed, with an error in a change of 4.1% among films, against a bar of 3.5% and 19% for predicting no change", "least_change_taken_as_resolved": "7%"}, "dielectric constant κ": {"bar": "missed, with an error in a change of 37% (45% among films), against a bar of 15% and 90% for predicting no change", "least_change_taken_as_resolved": "57%"}, "mean bond length": {"bar": "missed, with an error in a change of 2.7% among films, against a bar of 2% and 22% for predicting no change", "least_change_taken_as_resolved": "4%"}, "mean coordination number": {"bar": "missed, with an error in a change of 13% (15% among films), against a bar of 10% and 69% for predicting no change", "least_change_taken_as_resolved": "17%"}}}, "atoms_in_the_cell": {"In": 18, "O": 63, "Sn": 18}, "density_g_per_cm3": 6.851, "youngs_modulus_gpa": 100.28, "mean_coordination": 5.722, "mean_bond_length_angstrom": 2.113, "formation_energy_ev_per_atom": -1.767, "static_dielectric_constant": 17.594, "refractive_index": 2.203, "bulk_modulus_gpa": 94.803, "shear_modulus_gpa": 37.879, "electronic_dielectric_constant": 4.526, "hse06_gap_between_levels_at_gamma_ev": 2.061, "failures": [], "structure_from_the_learned_potential": {"cubic_cell_side_angstrom": 10.838, "positions_angstrom": {"In": [[10.141, 6.011, 1.905], [5.664, 3.343, 10.035], [3.548, 8.202, 6.76], [1.539, 8.004, 3.999], [4.875, 7.869, 9.762], [7.969, 5.429, 4.874], [0.063, 1.937, 8.357], [4.141, 10.242, 4.183], [7.937, 0.642, 6.409], [6.198, 6.099, 7.462], [2.283, 10.396, 8.826], [6.431, 8.462, 1.767], [4.473, 5.927, 4.049], [0.819, 4.886, 6.353], [5.256, 0.465, 8.375], [8.0, 0.984, 10.473], [9.172, 10.644, 3.296], [4.226, 0.627, 0.98]], "O": [[2.448, 9.521, 5.464], [0.856, 0.269, 7.448], [7.03, 8.0, 10.062], [9.177, 9.811, 6.959], [2.618, 9.614, 2.795], [10.782, 10.589, 1.804], [1.036, 3.685, 4.492], [2.756, 1.164, 4.851], [4.212, 9.544, 8.643], [7.302, 10.813, 8.577], [2.993, 7.068, 10.528], [5.564, 8.477, 3.601], [4.425, 6.784, 8.079], [0.485, 6.809, 5.522], [3.336, 4.473, 2.766], [4.657, 9.115, 0.679], [4.804, 6.328, 1.83], [6.883, 4.234, 6.478], [3.138, 7.053, 5.05], [1.828, 8.477, 8.035], [5.394, 0.294, 2.641], [3.367, 1.428, 8.64], [7.642, 6.644, 1.602], [1.595, 5.5, 8.371], [7.962, 5.648, 8.454], [9.518, 4.588, 6.15], [3.659, 4.106, 10.529], [6.049, 3.143, 1.413], [6.202, 5.339, 10.523], [1.534, 3.102, 7.275], [10.763, 9.446, 4.74], [2.408, 10.724, 0.126], [9.19, 9.924, 10.152], [10.199, 3.95, 8.875], [8.139, 2.343, 4.264], [8.321, 9.263, 1.94], [9.839, 7.078, 10.695], [6.015, 1.46, 6.726], [8.477, 7.508, 4.996], [7.542, 2.821, 9.308], [8.066, 1.137, 1.792], [8.907, 4.645, 0.605], [7.036, 8.128, 7.322], [3.673, 4.183, 5.407], [10.062, 1.61, 10.392], [9.226, 2.026, 7.12], [0.894, 5.164, 0.655], [4.698, 3.751, 8.065], [6.009, 6.584, 5.454], [5.083, 2.365, 4.221], [10.52, 1.14, 4.404], [6.377, 4.772, 3.672], [1.415, 2.585, 10.187], [0.97, 8.667, 10.672], [10.656, 7.875, 2.486], [2.271, 6.993, 2.232], [2.709, 1.774, 2.05], [7.592, 10.35, 4.698], [9.974, 7.645, 8.148], [5.63, 1.19, 10.405], [9.379, 4.841, 3.401], [5.077, 9.598, 5.978], [10.804, 2.748, 1.898]], "Sn": [[10.514, 3.632, 10.829], [5.207, 3.142, 6.121], [6.623, 1.928, 2.961], [0.901, 7.169, 9.231], [2.634, 8.621, 1.084], [8.043, 6.199, 10.374], [1.11, 0.157, 5.458], [6.362, 5.082, 1.735], [10.064, 3.026, 3.845], [1.037, 1.217, 1.021], [8.282, 9.016, 8.618], [2.773, 3.489, 8.792], [10.006, 8.153, 6.145], [10.012, 8.942, 0.858], [2.948, 5.459, 1.064], [6.688, 8.548, 5.298], [2.898, 2.909, 3.879], [8.504, 3.797, 7.774]]}}, "structure_relaxed_by_dft": {"cubic_cell_side_angstrom": 10.81, "positions_angstrom": {"In": [[10.104, 6.002, 1.902], [5.648, 3.327, 9.999], [3.529, 8.175, 6.755], [1.53, 7.984, 3.992], [4.864, 7.824, 9.748], [7.949, 5.416, 4.86], [0.065, 1.924, 8.349], [4.133, 10.233, 4.182], [7.915, 0.657, 6.36], [6.161, 6.057, 7.449], [2.266, 10.349, 8.82], [6.412, 8.449, 1.769], [4.464, 5.954, 4.014], [0.871, 4.881, 6.327], [5.238, 0.436, 8.332], [7.971, 0.984, 10.441], [9.147, 10.637, 3.284], [4.231, 0.617, 0.969]], "O": [[2.444, 9.499, 5.464], [0.852, 0.256, 7.443], [7.015, 7.986, 10.039], [9.144, 9.791, 6.927], [2.608, 9.601, 2.799], [10.762, 10.569, 1.814], [1.054, 3.698, 4.464], [2.74, 1.169, 4.838], [4.189, 9.493, 8.629], [7.28, 10.786, 8.546], [2.971, 7.046, 10.493], [5.528, 8.434, 3.602], [4.393, 6.746, 8.066], [0.471, 6.779, 5.493], [3.373, 4.464, 2.741], [4.645, 9.099, 0.678], [4.812, 6.338, 1.789], [6.876, 4.213, 6.447], [3.109, 7.02, 5.054], [1.792, 8.441, 8.005], [5.396, 0.28, 2.633], [3.359, 1.412, 8.623], [7.641, 6.636, 1.596], [1.599, 5.475, 8.353], [7.953, 5.63, 8.411], [9.529, 4.515, 6.084], [3.654, 4.095, 10.498], [6.031, 3.138, 1.401], [6.184, 5.336, 10.47], [1.531, 3.074, 7.245], [10.731, 9.426, 4.724], [2.4, 10.702, 0.138], [9.169, 9.902, 10.119], [10.176, 3.949, 8.865], [8.104, 2.329, 4.28], [8.298, 9.254, 1.926], [9.826, 7.056, 10.66], [5.989, 1.456, 6.695], [8.451, 7.485, 4.987], [7.527, 2.818, 9.272], [8.052, 1.157, 1.785], [8.858, 4.625, 0.599], [6.998, 8.095, 7.316], [3.649, 4.183, 5.398], [10.03, 1.597, 10.374], [9.21, 2.006, 7.11], [0.888, 5.148, 0.661], [4.685, 3.749, 8.035], [5.981, 6.565, 5.446], [5.055, 2.359, 4.2], [10.485, 1.153, 4.425], [6.359, 4.76, 3.653], [1.416, 2.582, 10.18], [0.972, 8.656, 10.647], [10.639, 7.862, 2.476], [2.288, 6.975, 2.24], [2.723, 1.78, 2.053], [7.562, 10.315, 4.667], [9.933, 7.611, 8.124], [5.628, 1.174, 10.367], [9.326, 4.825, 3.372], [5.067, 9.589, 5.984], [10.767, 2.743, 1.925]], "Sn": [[10.471, 3.611, 0.01], [5.188, 3.141, 6.097], [6.603, 1.929, 2.951], [0.885, 7.137, 9.218], [2.631, 8.604, 1.087], [8.03, 6.185, 10.327], [1.106, 0.159, 5.458], [6.359, 5.076, 1.717], [10.034, 3.044, 3.893], [1.047, 1.226, 1.045], [8.254, 9.0, 8.588], [2.763, 3.469, 8.768], [9.982, 8.134, 6.129], [9.99, 8.93, 0.857], [2.937, 5.443, 1.052], [6.664, 8.526, 5.296], [2.903, 2.913, 3.861], [8.5, 3.782, 7.741]]}}, "run_times": ["melt and quench on the learned potential PET-MAD-S 1.6 (99 atoms): 2,568 s on 16 vCPUs (Intel Xeon).", "r²SCAN response to a field in our DFT code, 4 runs (99 atoms): 30 to 33 s each on one H100."]}